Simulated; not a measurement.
{"material": "amorphous Ta₅₈Si₁₉Ti₁₆Hf₇ oxide", "nominal_atomic_percent": {"Hf": 2.13, "O": 69.6, "Si": 5.78, "Ta": 17.63, "Ti": 4.86}, "how_its_cells_were_made": "The learned potential PET-MAD-S 1.6 cooled 6 melts of about 102 atoms (starting temperature 3900 to 4500 K) at 86 to 99 K/ps, with its pressure corrected to DFT's, to 45% of their starting temperature, and then to 300 K in a few ps. VASP, in r²SCAN+rVV10 without spin, then relaxed each glass's atoms and volume at 0 K. Springs kept the hot anions from pairing. So fast a quench leaves more disorder than a real glass has, and the composition may really crystallise or unmix.", "cell": "Number 6 of 6. One cell's values scatter about the glass's.", "atoms_in_the_cell": {"Hf": 2, "O": 71, "Si": 6, "Ta": 18, "Ti": 5}, "structure": {"method": "A learned potential's quench, last relaxed in r²SCAN+rVV10 by our DFT code.", "cubic_cell_side_angstrom": 11.051, "positions_angstrom": {"Hf": [[7.26, 2.96, 8.42], [5.91, 6.66, 0.55]], "O": [[1.36, 6.71, 1.58], [7.62, 6.88, 10.51], [0.25, 7.17, 6.0], [1.47, 5.48, 3.92], [9.51, 1.85, 0.3], [1.18, 2.06, 4.47], [4.76, 6.97, 9.96], [7.86, 2.93, 6.61], [4.64, 4.98, 7.53], [5.55, 7.46, 7.35], [0.38, 8.53, 8.37], [2.83, 8.15, 3.41], [1.48, 10.8, 8.39], [9.87, 9.54, 1.87], [3.23, 2.79, 0.07], [2.33, 0.94, 2.21], [5.05, 3.28, 5.57], [4.55, 0.19, 10.05], [5.87, 9.71, 6.23], [10.75, 4.15, 5.39], [2.4, 3.85, 6.77], [0.34, 5.04, 8.02], [7.68, 9.5, 4.39], [5.05, 3.36, 2.82], [6.39, 5.9, 5.61], [3.73, 0.93, 6.79], [7.42, 3.72, 3.99], [10.14, 10.49, 10.39], [8.02, 1.18, 8.85], [3.87, 10.17, 1.25], [2.39, 6.89, 8.08], [10.24, 5.49, 10.39], [0.13, 2.18, 6.98], [2.05, 0.29, 10.61], [2.63, 8.77, 9.94], [2.78, 2.34, 8.64], [1.85, 5.53, 10.15], [10.7, 9.63, 5.91], [9.24, 5.77, 3.79], [7.78, 10.89, 0.44], [9.65, 6.85, 8.27], [5.76, 4.58, 0.15], [0.57, 3.17, 9.95], [8.89, 4.36, 1.5], [8.28, 0.63, 2.88], [8.87, 9.57, 8.06], [3.25, 4.77, 1.53], [3.98, 9.75, 7.99], [6.01, 10.49, 2.56], [6.57, 9.85, 9.73], [8.57, 3.85, 9.72], [0.51, 3.85, 1.34], [5.74, 1.55, 0.75], [7.14, 5.25, 8.13], [4.17, 5.6, 4.01], [5.67, 7.97, 3.97], [0.11, 7.78, 3.57], [9.67, 1.79, 4.85], [6.69, 0.9, 4.8], [4.11, 10.27, 4.16], [0.11, 7.89, 10.63], [2.59, 9.06, 5.97], [9.43, 6.9, 1.57], [1.25, 9.64, 1.05], [4.3, 7.15, 1.76], [8.45, 7.71, 6.14], [6.96, 6.02, 2.28], [10.87, 1.09, 2.39], [5.37, 2.58, 8.41], [1.18, 10.5, 3.95], [5.88, 8.73, 0.98]], "Si": [[2.39, 10.82, 1.07], [10.97, 2.54, 5.39], [7.12, 10.85, 3.68], [5.92, 5.87, 7.2], [1.13, 0.94, 3.3], [8.55, 5.72, 2.31]], "Ta": [[1.03, 8.9, 4.89], [6.77, 8.2, 5.52], [10.91, 5.9, 4.68], [4.59, 8.9, 2.74], [8.64, 5.83, 9.41], [10.96, 7.95, 1.5], [0.88, 9.66, 9.9], [9.46, 0.26, 1.45], [3.18, 0.46, 8.8], [3.78, 7.89, 8.7], [8.31, 10.57, 9.52], [1.12, 3.34, 8.07], [5.8, 10.62, 0.35], [4.84, 3.19, 0.96], [10.06, 3.62, 0.17], [5.63, 4.44, 4.27], [4.08, 10.3, 6.02], [2.84, 6.24, 2.74]], "Ti": [[1.96, 4.14, 0.27], [4.1, 3.24, 7.2], [7.91, 2.28, 4.94], [9.95, 8.43, 7.11], [0.71, 6.52, 9.08]]}}, "density": {"method": "The volume that VASP's r²SCAN+rVV10 gave after the learned potential's quench.", "known_error": "It was 4% from the measured density (root mean square) in 45 oxide glasses and dense films.", "g_per_cm3": 6.35}, "thermal_conductivity": {"method": "Calculated by the harmonic theory of Allen and Feldman, in r²SCAN+rVV10 without spin, by our plane-wave PAW DFT code. That relaxed the cell's atoms again at its volume, to 0.003 eV/Å, and found its force constants by perturbation theory, at 500 eV and Γ. They were interpolated to 4×4×4 wavevectors, with the long-ranged forces of the Born charges. A mode's diffusivity sums its couplings to the others by the heat flux, and we gave that sum's delta function a Gaussian's standard deviation of 1.2 meV, which is four spacings of the lower half of the modes. The modes have Bose–Einstein statistics, and the structure is frozen at every temperature. Anharmonicity, the long free paths of sound waves, any electrons' heat and a film's interfaces are left out.", "known_error": "It usually reads low, and it failed its check on films. For about 55 bulk oxide glasses at room temperature, it gave a median 0.8 of the measured value, and 0.65 to 1.1 for eight in ten. About a quarter of those were measured as diffusivities, which we multiplied by our own heat capacities. For 19 oxide and nitride films the median was 0.8 too, but that range was 0.5 to 1.6, and it predicted the changes between one laboratory's films no better than assuming none. In–Zn and In–Ga–Zn oxides read 0.45 to 0.75, and no oxide of Hf or Zr could be checked. Other temperatures are nearly unchecked, and the cold values can be much lower still, as Si₃N₄'s was at 100 K.", "at_300_k_w_per_m_k": 0.697, "along_x_y_and_z_at_300_k_w_per_m_k": [0.719, 0.706, 0.667], "by_temperature_w_per_m_k": {"100 K": 0.344, "150 K": 0.473, "200 K": 0.569, "250 K": 0.642, "300 K": 0.697, "400 K": 0.773, "500 K": 0.819, "600 K": 0.848}}, "dielectric_response": {"method": "Perturbation theory in r²SCAN+rVV10 by our DFT code, on a shifted 2×2×2 mesh, with the ions' part from the harmonic modes at Γ. One soft mode can dominate that part in a cell.", "known_error": "These weren't themselves checked against measurements. In 356 oxide cells both constants were a median 2% above those of a method in VASP, whose static constant erred by about 25% against measured oxides. That one was 1.6 to 1.8 times too high for five of nine films with much La or Zr, and only 0.4 to 0.6 of the four highest measured constants, those of Nb₂O₅, SrTa₂O₆, LaLuO₃ and a bismuth borate.", "electronic_dielectric_constant": 4.09, "static_dielectric_constant": 16.5, "mean_born_charges_e": {"Hf": 5.59, "O": -2.36, "Si": 3.85, "Ta": 6.0, "Ti": 5.13}}, "run_times": ["r²SCAN+rVV10 relaxation, perturbation theory with a field and Allen–Feldman sums in our DFT code (102 atoms): 540 s on 16 vCPUs (AMD EPYC)."]}